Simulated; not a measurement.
{"series": "Responses to fields and strains: GaN with 8 X on cation sites and 8 Si on cation sites, in a cell of 48 formula units, stress-free", "what_changes": "the element X", "about": "These values are gathered from the members' own records, and the series may have further members that aren't given here. A pair of members is compared in the methods that have both. The methods disagree on it if two put it in opposite orders, each by more than any stated margin, and it's otherwise too close to tell if one is within that margin. Signs are counted likewise. A percentage is null where the mean size is within the margin. Agreement between methods doesn't show that they're right.", "quantities": [{"quantity": "the wurtzite phase's static permittivity along c", "methods_and_checks": ["DFT, for one domain at 0 K, from structures that the learned potential PET-MAD proposed. Each functional has its own relaxations. Against measurements, the static permittivity of stress-free cells in r²SCAN+rVV10 had errors of +0 to +1% (2 values) in GaN."], "members": [{"member": "Mg", "r²SCAN+rVV10": 10.46, "r²SCAN": 10.56, "PBEsol": 11.14, "LDA": 10.7, "HSE06": 10.28}, {"member": "Ca", "r²SCAN+rVV10": 11.89, "r²SCAN": 12.23, "PBEsol": 12.59, "LDA": 12.01, "HSE06": 12.05}, {"member": "Zn", "r²SCAN+rVV10": 10.88, "r²SCAN": 10.99, "PBEsol": 11.59, "LDA": 11.1, "HSE06": 10.64}, {"member": "Be", "r²SCAN+rVV10": 10.83, "r²SCAN": 10.93, "PBEsol": 11.39, "LDA": 10.96, "HSE06": 10.68}, {"member": "Sr", "note": "No value in r²SCAN+rVV10. It had 1 of its 24 columns turn over."}], "agreement": {"margin": 0.05, "all methods": {"on_each_member's_sign": {"agree": 4, "disagree": 0}, "on_each_pair's_order": {"agree": 5, "disagree": 0, "too_close_to_tell": 1}}, "r²SCAN against r²SCAN+rVV10": {"on_each_member's_sign": {"agree": 4, "disagree": 0}, "on_each_pair's_order": {"agree": 5, "disagree": 0, "too_close_to_tell": 1}, "mean_difference": 0.162, "mean_absolute_difference_as_percent_of_the_mean_size": 1.5, "mean_absolute_difference_in_changes_between_members_as_percent_of_their_mean_size": 16.8}, "PBEsol against r²SCAN+rVV10": {"on_each_member's_sign": {"agree": 4, "disagree": 0}, "on_each_pair's_order": {"agree": 5, "disagree": 0, "too_close_to_tell": 1}, "mean_difference": 0.662, "mean_absolute_difference_as_percent_of_the_mean_size": 6.0, "mean_absolute_difference_in_changes_between_members_as_percent_of_their_mean_size": 10.8}, "LDA against r²SCAN+rVV10": {"on_each_member's_sign": {"agree": 4, "disagree": 0}, "on_each_pair's_order": {"agree": 5, "disagree": 0, "too_close_to_tell": 1}, "mean_difference": 0.177, "mean_absolute_difference_as_percent_of_the_mean_size": 1.6, "mean_absolute_difference_in_changes_between_members_as_percent_of_their_mean_size": 10.4}, "HSE06 against r²SCAN+rVV10": {"on_each_member's_sign": {"agree": 4, "disagree": 0}, "on_each_pair's_order": {"agree": 5, "disagree": 0, "too_close_to_tell": 1}, "mean_difference": -0.103, "mean_absolute_difference_as_percent_of_the_mean_size": 1.7, "mean_absolute_difference_in_changes_between_members_as_percent_of_their_mean_size": 28.3}}}, {"quantity": "the wurtzite phase's e33, in C/m²", "methods_and_checks": ["DFT, for one domain at 0 K, from structures that the learned potential PET-MAD proposed. Each functional has its own relaxations. This quantity wasn't checked against measurements in GaN."], "members": [{"member": "Mg", "r²SCAN+rVV10": 0.92, "r²SCAN": 0.85, "PBEsol": 0.9, "LDA": 0.97, "HSE06": 0.88}, {"member": "Ca", "r²SCAN+rVV10": 0.74, "r²SCAN": 0.58, "PBEsol": 0.76, "LDA": 0.9, "HSE06": 0.53}, {"member": "Zn", "r²SCAN+rVV10": 0.74, "r²SCAN": 0.67, "PBEsol": 0.72, "LDA": 0.79, "HSE06": 0.7}, {"member": "Be", "r²SCAN+rVV10": 0.64, "r²SCAN": 0.56, "PBEsol": 0.66, "LDA": 0.73, "HSE06": 0.62}, {"member": "Sr", "note": "No value in r²SCAN+rVV10. It had 1 of its 24 columns turn over."}], "agreement": {"margin": 0.015, "all methods": {"on_each_member's_sign": {"agree": 4, "disagree": 0}, "on_each_pair's_order": {"agree": 4, "disagree": 2}}, "r²SCAN against r²SCAN+rVV10": {"on_each_member's_sign": {"agree": 4, "disagree": 0}, "on_each_pair's_order": {"agree": 5, "disagree": 0, "too_close_to_tell": 1}, "mean_difference": -0.095, "mean_absolute_difference_as_percent_of_the_mean_size": 12.5, "mean_absolute_difference_in_changes_between_members_as_percent_of_their_mean_size": 33.3}, "PBEsol against r²SCAN+rVV10": {"on_each_member's_sign": {"agree": 4, "disagree": 0}, "on_each_pair's_order": {"agree": 5, "disagree": 0, "too_close_to_tell": 1}, "mean_difference": 0.0, "mean_absolute_difference_as_percent_of_the_mean_size": 2.6, "mean_absolute_difference_in_changes_between_members_as_percent_of_their_mean_size": 19.0}, "LDA against r²SCAN+rVV10": {"on_each_member's_sign": {"agree": 4, "disagree": 0}, "on_each_pair's_order": {"agree": 5, "disagree": 0, "too_close_to_tell": 1}, "mean_difference": 0.0875, "mean_absolute_difference_as_percent_of_the_mean_size": 11.5, "mean_absolute_difference_in_changes_between_members_as_percent_of_their_mean_size": 44.0}, "HSE06 against r²SCAN+rVV10": {"on_each_member's_sign": {"agree": 4, "disagree": 0}, "on_each_pair's_order": {"agree": 4, "disagree": 1, "too_close_to_tell": 1}, "mean_difference": -0.0775, "mean_absolute_difference_as_percent_of_the_mean_size": 10.2, "mean_absolute_difference_in_changes_between_members_as_percent_of_their_mean_size": 67.9}}}, {"quantity": "the wurtzite phase's d33 with its plane clamped, in pm/V", "methods_and_checks": ["DFT, for one domain at 0 K, from structures that the learned potential PET-MAD proposed. Each functional has its own relaxations. This quantity wasn't checked against measurements in GaN."], "members": [{"member": "Mg", "r²SCAN+rVV10": 2.55, "r²SCAN": 2.38, "PBEsol": 2.67, "LDA": 2.69, "HSE06": 2.47}, {"member": "Ca", "r²SCAN+rVV10": 2.56, "r²SCAN": 2.06, "PBEsol": 2.8, "LDA": 3.06, "HSE06": 1.86}, {"member": "Zn", "r²SCAN+rVV10": 1.88, "r²SCAN": 1.72, "PBEsol": 1.93, "LDA": 1.96, "HSE06": 1.8}, {"member": "Be", "r²SCAN+rVV10": 1.54, "r²SCAN": 1.38, "PBEsol": 1.68, "LDA": 1.74, "HSE06": 1.51}, {"member": "Sr", "note": "No value in r²SCAN+rVV10. It had 1 of its 24 columns turn over."}], "agreement": {"margin": 0.05, "all methods": {"on_each_member's_sign": {"agree": 4, "disagree": 0}, "on_each_pair's_order": {"agree": 5, "disagree": 1}}, "r²SCAN against r²SCAN+rVV10": {"on_each_member's_sign": {"agree": 4, "disagree": 0}, "on_each_pair's_order": {"agree": 5, "disagree": 0, "too_close_to_tell": 1}, "mean_difference": -0.247, "mean_absolute_difference_as_percent_of_the_mean_size": 11.6, "mean_absolute_difference_in_changes_between_members_as_percent_of_their_mean_size": 27.6}, "PBEsol against r²SCAN+rVV10": {"on_each_member's_sign": {"agree": 4, "disagree": 0}, "on_each_pair's_order": {"agree": 5, "disagree": 0, "too_close_to_tell": 1}, "mean_difference": 0.137, "mean_absolute_difference_as_percent_of_the_mean_size": 6.4, "mean_absolute_difference_in_changes_between_members_as_percent_of_their_mean_size": 15.8}, "LDA against r²SCAN+rVV10": {"on_each_member's_sign": {"agree": 4, "disagree": 0}, "on_each_pair's_order": {"agree": 5, "disagree": 0, "too_close_to_tell": 1}, "mean_difference": 0.23, "mean_absolute_difference_as_percent_of_the_mean_size": 10.8, "mean_absolute_difference_in_changes_between_members_as_percent_of_their_mean_size": 35.4}, "HSE06 against r²SCAN+rVV10": {"on_each_member's_sign": {"agree": 4, "disagree": 0}, "on_each_pair's_order": {"agree": 5, "disagree": 0, "too_close_to_tell": 1}, "mean_difference": -0.222, "mean_absolute_difference_as_percent_of_the_mean_size": 10.4, "mean_absolute_difference_in_changes_between_members_as_percent_of_their_mean_size": 53.9}}}, {"quantity": "the wurtzite phase's thickness coupling kt², in %", "methods_and_checks": ["DFT, for one domain at 0 K, from structures that the learned potential PET-MAD proposed. Each functional has its own relaxations. This quantity wasn't checked against measurements in GaN."], "members": [{"member": "Mg", "r²SCAN+rVV10": 2.5, "r²SCAN": 2.1, "PBEsol": 2.4, "LDA": 2.7, "HSE06": 2.3}, {"member": "Ca", "r²SCAN+rVV10": 1.8, "r²SCAN": 1.1, "PBEsol": 1.9, "LDA": 2.5, "HSE06": 0.9}, {"member": "Zn", "r²SCAN+rVV10": 1.4, "r²SCAN": 1.2, "PBEsol": 1.3, "LDA": 1.6, "HSE06": 1.3}, {"member": "Be", "r²SCAN+rVV10": 1.0, "r²SCAN": 0.8, "PBEsol": 1.1, "LDA": 1.3, "HSE06": 1.0}, {"member": "Sr", "note": "No value in r²SCAN+rVV10. It had 1 of its 24 columns turn over."}], "agreement": {"margin": 0.15, "all methods": {"on_each_member's_sign": {"agree": 4, "disagree": 0}, "on_each_pair's_order": {"agree": 4, "disagree": 1, "too_close_to_tell": 1}}, "r²SCAN against r²SCAN+rVV10": {"on_each_member's_sign": {"agree": 4, "disagree": 0}, "on_each_pair's_order": {"agree": 5, "disagree": 0, "too_close_to_tell": 1}, "mean_difference": -0.375, "mean_absolute_difference_as_percent_of_the_mean_size": 22.4, "mean_absolute_difference_in_changes_between_members_as_percent_of_their_mean_size": 34.7}, "PBEsol against r²SCAN+rVV10": {"on_each_member's_sign": {"agree": 4, "disagree": 0}, "on_each_pair's_order": {"agree": 6, "disagree": 0}, "mean_difference": 0.0, "mean_absolute_difference_as_percent_of_the_mean_size": 6.0, "mean_absolute_difference_in_changes_between_members_as_percent_of_their_mean_size": 16.3}, "LDA against r²SCAN+rVV10": {"on_each_member's_sign": {"agree": 4, "disagree": 0}, "on_each_pair's_order": {"agree": 6, "disagree": 0}, "mean_difference": 0.35, "mean_absolute_difference_as_percent_of_the_mean_size": 20.9, "mean_absolute_difference_in_changes_between_members_as_percent_of_their_mean_size": 32.7}, "HSE06 against r²SCAN+rVV10": {"on_each_member's_sign": {"agree": 4, "disagree": 0}, "on_each_pair's_order": {"agree": 4, "disagree": 1, "too_close_to_tell": 1}, "mean_difference": -0.3, "mean_absolute_difference_as_percent_of_the_mean_size": 17.9, "mean_absolute_difference_in_changes_between_members_as_percent_of_their_mean_size": 57.1}}}, {"quantity": "the wurtzite phase's C33, in GPa", "methods_and_checks": ["DFT, for one domain at 0 K, from structures that the learned potential PET-MAD proposed. Each functional has its own relaxations. Against measurements, the stiffness of stress-free cells in r²SCAN+rVV10 had errors of −2 to +5% (5 values) in GaN."], "members": [{"member": "Mg", "r²SCAN+rVV10": 360.0, "r²SCAN": 356.0, "PBEsol": 339.0, "LDA": 362.0, "HSE06": 358.0}, {"member": "Ca", "r²SCAN+rVV10": 289.0, "r²SCAN": 282.0, "PBEsol": 273.0, "LDA": 293.0, "HSE06": 283.0}, {"member": "Zn", "r²SCAN+rVV10": 395.0, "r²SCAN": 389.0, "PBEsol": 374.0, "LDA": 402.0, "HSE06": 389.0}, {"member": "Be", "r²SCAN+rVV10": 415.0, "r²SCAN": 408.0, "PBEsol": 394.0, "LDA": 421.0, "HSE06": 408.0}, {"member": "Sr", "note": "No value in r²SCAN+rVV10. It had 1 of its 24 columns turn over."}], "agreement": {"margin": 1.5, "all methods": {"on_each_member's_sign": {"agree": 4, "disagree": 0}, "on_each_pair's_order": {"agree": 6, "disagree": 0}}, "r²SCAN against r²SCAN+rVV10": {"on_each_member's_sign": {"agree": 4, "disagree": 0}, "on_each_pair's_order": {"agree": 6, "disagree": 0}, "mean_difference": -6.0, "mean_absolute_difference_as_percent_of_the_mean_size": 1.6, "mean_absolute_difference_in_changes_between_members_as_percent_of_their_mean_size": 2.4}, "PBEsol against r²SCAN+rVV10": {"on_each_member's_sign": {"agree": 4, "disagree": 0}, "on_each_pair's_order": {"agree": 6, "disagree": 0}, "mean_difference": -19.8, "mean_absolute_difference_as_percent_of_the_mean_size": 5.4, "mean_absolute_difference_in_changes_between_members_as_percent_of_their_mean_size": 3.6}, "LDA against r²SCAN+rVV10": {"on_each_member's_sign": {"agree": 4, "disagree": 0}, "on_each_pair's_order": {"agree": 6, "disagree": 0}, "mean_difference": 4.75, "mean_absolute_difference_as_percent_of_the_mean_size": 1.3, "mean_absolute_difference_in_changes_between_members_as_percent_of_their_mean_size": 4.1}, "HSE06 against r²SCAN+rVV10": {"on_each_member's_sign": {"agree": 4, "disagree": 0}, "on_each_pair's_order": {"agree": 6, "disagree": 0}, "mean_difference": -5.25, "mean_absolute_difference_as_percent_of_the_mean_size": 1.4, "mean_absolute_difference_in_changes_between_members_as_percent_of_their_mean_size": 3.6}}}]}